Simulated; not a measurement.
{"property": "core-level binding energies and their shifts (XPS)", "surface": "bare Ir(111)", "species": "acetone (acetone), adsorbed whole. Its O is bonded to 1 Ir of the surface.", "structure_from": "r²SCAN+rVV10 in our DFT code relaxed it, after a search with a learned potential. It's the lowest structure found in which the adsorbate stays whole, and its reactions, which may lead lower, weren't searched for. In that functional it lies at -0.92 eV from the clean slab and the free adsorbate.", "series": ["Core levels after adsorption of acetone on the close-packed faces of bare metals, changing the metal"], "slab": "The slab was cut from the bulk crystal, with 4 atomic layers. The lowest 2 are held at the bulk's places. Here its cell has 64 Ir, 3 C, O and 6 H in all, on 1.02 nm², which makes 0.98 of the added species per nm².", "definition": "A binding energy is the energy that takes one electron out of that atom's core shell, with the other electrons relaxed and the nuclei held, as in the main line of an X-ray photoelectron spectrum (XPS). It counts from the Fermi level. For a shift from a gas, the clean face's work function is added. A shift is this line less the other, so that a positive one is a higher binding energy. Its initial-state part is the change in the depth of the shell's Kohn–Sham level without a hole, and its final-state part is the rest, which is negative where the hole is better screened. Satellites, multiplets and vibrations are left out.", "method": "Plane-wave PAW DFT in VASP 6.6.1, in r²SCAN, RPBE and PBEsol, all on that one structure, with a cutoff of 450 eV, real-space projectors, Gaussian smearing of 0.15 eV, a shifted 3×3 mesh, and the Coulomb kernel cut off across the vacuum. The PAW files are Ir, C, O and H. Each energy is the difference of two self-consistent total energies, with and without the hole (ΔSCF). The hole is spherical and has no spin, and the rest of the core is frozen. The runs have no spin. The electron goes to the Fermi level. Our own classical correction, for a charge and its mirror image with the calculated dipole, takes out the repulsion of the hole's periodic images. Charges are Bader's, from critic2, and count the hole's own. They're only a rough guide to a shift, since a hole makes its atom's basin swell, and the border between two atoms of one element moves easily. So a species' gain of Bader electrons overstates what the hole draws from the slab, most of all where its atom is bonded to the surface. A bond here is a distance within about 0.4 Å of the sum of two covalent radii.", "scale": "The calculation gives only differences, so each functional is made to match one measured line of each element, which no shift depends on: O 1s at 539.9 eV in H2O gas (as given by Ozaki et al., 2016); C 1s at 290.84 eV in CH4 gas (as given by Wang and Chong, 2025); Ir 4f7/2 at 60.8 eV from the Fermi level in iridium (as given by the X-Ray Data Booklet).", "known_errors": "Our lab check was on faces of metals, clean and with atoms or small molecules. r²SCAN missed 19 measured shifts of the substrate's own top atoms by 0.07 eV on average, or 20% of their mean size (RPBE by 0.06 eV and PBEsol by 0.06 eV), and by 0.1 at most, and had the right sign in 15 of the 15 of 0.2 eV or more. It missed 34 binding energies by 0.20 eV on average, or 0.05% (RPBE by 0.26 eV and PBEsol by 0.27 eV), and by 0.7 at most. In a change of those from one species or surface to another it missed by 0.29 eV, or 23% of the changes' mean size. That met our own marks. On the molecules by which we chose the PAW files, r²SCAN's shifts differed on average from those of all-electron PySCF, whose whole core relaxes, by 0.03 eV for O (2%; 8 molecules; 0.05 eV in the final-state part alone) and 0.05 eV for C (1%; 10 molecules; 0.03 eV in the final-state part alone). No all-electron calculation has tested the frozen core of Ir. In tests on Al, Cu or Ru, a line moved by 0.02 eV on average and 0.07 at most with the holes twice as far apart, at the same coverage (6 holes, in PBEsol); by 0.01 eV on average and 0.02 at most with a finer k-mesh (6 holes, in PBEsol); by 0.04 eV on average and 0.14 at most with a cutoff of 600 eV and exact projectors (6 holes, in r²SCAN). At the top of a tall species the holes' distance moved one by 0.11 eV. No thicker slab of a metal was tested. No shift of a surface species from a free molecule was checked against measurements, and such a one also has the error of the face's vacuum level. The lines are for this coverage, and include the field of the species in the other cells. In three PBEsol tests outside metals, a quarter of the coverage moved a line by 0.14 to 0.37 eV, or 14 to 27% of the species' change to the vacuum level. A line also depends on its structure: bonds 0.02 Å shorter moved one molecule's Hf 4f by 0.22 eV.", "substrate": {"about": "Its own lines are of a hole in a supercell of 64 atoms of the bulk crystal, at the slab's calculated lattice. The scales' crystals have lattices of their own, so even a pure metal's line can differ a little from the one that sets its scale.", "binding_energy_eV": {"Ir 4f7/2": {"r²SCAN": 60.81, "RPBE": 60.81, "PBEsol": 60.81}}, "clean_face's_work_function_eV": {"r²SCAN": 5.56, "RPBE": 5.35, "PBEsol": 5.64}, "work_function_with_the_species_in_r²SCAN_eV": 4.0}, "lines": [{"line": "O 1s", "atom": "O1", "which_is": "O in acetone, bonded to C, and to Ir of the surface", "atoms_like_it_with_itself": 1, "bond_lengths_ang": {"C": [1.24], "surface Ir": [2.13]}, "height_over_the_clean_face's_outermost_heavy_atom_ang": 2.2, "binding_energy_eV": {"r²SCAN": 531.94, "RPBE": 531.85, "PBEsol": 531.98}, "shifts": [{"from": "free acetone's O bonded to C", "eV": {"r²SCAN": -0.28, "RPBE": -0.55, "PBEsol": -0.26}, "initial-state_part_in_r²SCAN_eV": 3.15, "final-state_part_in_r²SCAN_eV": -3.43}], "in_r²SCAN": {"bader_charge_without_and_with_the_hole_e": [-1.14, -0.74], "species'_gain_of_bader_electrons_with_the_hole": 0.74, "correction_for_the_hole's_images_already_included_eV": 0.0}}, {"line": "C 1s", "atom": "C2", "which_is": "C in acetone, bonded to O and 2 C", "atoms_like_it_with_itself": 1, "bond_lengths_ang": {"O": [1.24], "C": [1.48, 1.49]}, "height_over_the_clean_face's_outermost_heavy_atom_ang": 3.2, "binding_energy_eV": {"r²SCAN": 285.96, "RPBE": 285.79, "PBEsol": 285.97}, "shifts": [{"from": "free acetone's C bonded to O and 2 C", "eV": {"r²SCAN": -2.17, "RPBE": -2.36, "PBEsol": -2.09}, "initial-state_part_in_r²SCAN_eV": 2.22, "final-state_part_in_r²SCAN_eV": -4.39}], "in_r²SCAN": {"bader_charge_without_and_with_the_hole_e": [0.88, -0.22], "species'_gain_of_bader_electrons_with_the_hole": 1.0, "correction_for_the_hole's_images_already_included_eV": 0.0}}, {"line": "C 1s", "atom": "C3", "which_is": "C in acetone, bonded to 3 H and C", "atoms_like_it_with_itself": 2, "bond_lengths_ang": {"H": [1.09, 1.1, 1.1], "C": [1.48]}, "height_over_the_clean_face's_outermost_heavy_atom_ang": 3.2, "binding_energy_eV": {"r²SCAN": 284.72, "RPBE": 284.69, "PBEsol": 284.62}, "shifts": [{"from": "free acetone's C bonded to 3 H and C", "eV": {"r²SCAN": -0.84, "RPBE": -1.02, "PBEsol": -0.87}, "initial-state_part_in_r²SCAN_eV": 1.65, "final-state_part_in_r²SCAN_eV": -2.49}], "in_r²SCAN": {"bader_charge_without_and_with_the_hole_e": [-0.07, -1.14], "species'_gain_of_bader_electrons_with_the_hole": 0.49, "range_of_the_like_atoms'_initial-state_shifts_from_this_one_eV": [0.0, 0.19], "correction_for_the_hole's_images_already_included_eV": -0.06}}, {"line": "Ir 4f7/2", "atom": "Ir4", "which_is": "surface Ir bonded to 9 Ir, and to O of the species", "atoms_like_it_with_itself": 1, "bond_lengths_ang": {"Ir": "2.71 to 2.75", "species O": [2.13]}, "height_over_the_clean_face's_outermost_heavy_atom_ang": 0.1, "binding_energy_eV": {"r²SCAN": 60.7, "RPBE": 60.69, "PBEsol": 60.7}, "shifts": [{"from": "the substrate's own line", "eV": {"r²SCAN": -0.11, "RPBE": -0.12, "PBEsol": -0.1}, "initial-state_part_in_r²SCAN_eV": -0.15, "final-state_part_in_r²SCAN_eV": 0.04}], "in_r²SCAN": {"bader_charge_without_and_with_the_hole_e": [0.15, -0.01], "correction_for_the_hole's_images_already_included_eV": 0.0}}], "agreement_of_the_functionals": {"shifts_whose_sign_they_agree_on": 4, "shifts_whose_sign_they_disagree_on": 0, "their_mean_span": "0.19 eV, or 22% of the shifts' mean size"}, "clean_face's_top_atoms'_binding_energies_in_r²SCAN_eV": ["Ir bonded to 9 Ir, 0.0 Å deep: 60.34", "Ir bonded to 12 Ir, 2.2 Å deep: 60.96"], "structure": {"about": "In Å, with z along the outward normal. The atoms with lines are numbered, and the rest of the species and the slab's nearest atoms follow.", "cell_ang": [[10.844, 0.0, 0.0], [-5.422, 9.391, 0.0], [0.0, 0.0, 22.0]], "atoms": ["O1 0.00 0.00 0.00", "C2 0.60 -0.36 1.02", "C3 1.86 -1.13 0.99", "Ir4 0.27 -0.17 -2.11", "C 0.01 0.01 2.33", "H 2.23 -1.36 1.99", "H 1.71 -2.06 0.42", "H 2.62 -0.57 0.43", "H -0.19 -0.90 2.91", "H -0.91 0.57 2.20", "H 0.73 0.60 2.91", "Ir 1.62 -2.53 -2.19", "Ir 2.99 -0.16 -2.19", "Ir 0.26 -1.71 -4.34", "Ir 1.60 0.62 -4.34", "Ir -1.09 0.62 -4.34", "Ir 1.62 2.20 -2.19", "Ir -1.11 -2.52 -2.19", "Ir -1.10 2.21 -2.20", "Ir -2.48 -0.17 -2.20"]}, "run_times": ["the ground state of a slab in VASP, in PBEsol and then RPBE and then r²SCAN (74 atoms): 2,802 s on 16 vCPUs (AMD EPYC).", "a core hole of a slab in VASP, in PBEsol and then RPBE and then r²SCAN, 4 runs (74 atoms): 1,560 to 3,203 s each on 16 vCPUs (AMD EPYC, Intel Xeon)."]}